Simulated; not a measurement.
{"formula": "Pr2Zn6Ge3", "space_group": "P-62m", "property": "surface energy and work function", "of": {"face": "(1 1 -2 1)", "terminations": ["4 Zn, with Zn at 0.33 Å beneath it as cut", "Zn, with Ge at 0.33 Å beneath it as cut"]}, "method": {"name": "r²SCAN on a slab", "program": "our DFT code", "known_error": "In our r²SCAN tests, work functions were 0.2 eV too low on average and up to 0.7 (37 faces of 16 crystals), and five elements' mean surface energies within 21% of measurement; compounds' are untested."}, "notes": ["The surface stress is rough: in our test on one face of a metal, it went from 0.8 to 1.9 N/m with the mesh and the thickness.", "The cut breaks 13.5 Pr–Zn (3.24 to 3.41 Å), 8.1 Pr–Ge (3.15 Å), 8.1 Zn–Ge (2.51 to 2.61 Å) and 8.1 Zn–Zn (2.82 Å) bonds per nm², for the two new faces together.", "The slab's two sides differ, so its energy and stress are their means, and any pair of numbers is in the order of the terminations.", "The slab is bare and stoichiometric. A learned potential (PET-OMat) chose its cut and starting positions, from which r²SCAN relaxed it, with its middle held. A reconstruction may have been missed, and no other thickness was tried.", "The remaining notes are on the crystal's structure and ground state.", "Pr is calculated as trivalent, with its 4f electrons held in the core, so their moment and levels are left out. Its PAW file is pslibrary's, regenerated with an added f projector that was set by agreement with VASP."], "structure": {"cell": {"a": 7.621, "c": 4.105}, "sites": [["Pr", "2c", "1/3", "2/3", 0], ["Zn", "3f", 0.1878, 0, 0], ["Zn", "3g", 0.7102, 0, 0.5], ["Ge", "3g", 0.3784, 0, 0.5]], "relaxed_in": "r²SCAN", "starting_structure": "a measured one from the Crystallography Open Database", "slab": {"atoms": 44, "thickness_A": 11.2, "surface_cell": {"a": 8.66, "b": 8.66, "gamma": 99.4}}}, "values": {"mean_surface_energy_J_per_m2": 0.99, "work_function_eV": [3.82, 4.33], "mean_tensile_surface_stress_averaged_over_directions_N_per_m": 0.9, "outer_atoms_move_out_from_slab_middle_A": [{"Zn": {"least": -0.18, "greatest": 0.05}}, {"Zn": -0.54}]}, "ground_state": {"method": "r²SCAN", "program": "our DFT code", "energy_above_hull_meV_per_atom": 0, "magnetic_order_without_4f_moments": "none"}, "notes_on_the_results": {"notes": ["Another cut of this face gives 1.07 J/m², as the mean of its two sides."]}, "run_times": {"this_property": ["The learned potential PET-OMat, first guess at the structure, which DFT may not use (11 atoms): 10 s on 4 vCPUs (AMD EPYC).", "The learned potential PET-OMat, screening and relaxations of candidate slabs, 3 runs (at most 112 atoms): from 33 s (1 face) to 4.7 min (11 faces) on 16 vCPUs (AMD EPYC), summing to 6.3 min.", "Our DFT code, r²SCAN relaxation in a fixed cell, 4 runs (cell with vacuum): from 43 s (33 atoms, 25 k-points, 5 steps) to 6.2 min (88 atoms, 15 k-points, 8 steps) on 16 vCPUs, summing to 9.7 min.", "Our DFT code, r²SCAN single point, 7 runs: from 42 s (33 atoms, 64 k-points, cell with vacuum) to 15 min (88 atoms, 28 k-points, cell with vacuum) on 16 vCPUs (Intel Xeon), summing to 24 min.", "Our DFT code, r²SCAN single point (11 atoms, 1,024 k-points): 59 s on 4 vCPUs (Intel Xeon).", "Together these used 11 vCPU-hours.", "These runs were for 4 cuts of its faces together."]}}